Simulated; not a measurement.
{"formula": "LiBeAs", "space_group": "P4/nmm", "property": "lattice thermal conductivity", "of": {"temperature_K": 600}, "method": {"name": "the phonons' Boltzmann equation with three-phonon, four-phonon and isotope scattering, and wave-like tunnelling between branches, on forces from r²SCAN", "program": "The DFT code, phono3py 4.13 and FourPhonon 1.3, with our own scripts for the force constants", "known_error": "In our tests near 300 K, some in PBEsol, crystals that were too anharmonic for this method or had imaginary modes came out at 0.3 to 4 times the measured value."}, "notes": ["Wavevectors q are in the reciprocal axes of the conventional cell.", "The remaining notes are on the crystal's structure and ground state.", "The gap in r²SCAN is typically 20 to 30% too narrow, by our tests."], "caution": "Some of these results are doubtful; see the notes after them.", "values": {"conductivity_W_per_m_K": null}, "structure": {"origin_choice": 2, "cell": {"a": 3.738, "c": 6.193}, "sites": [["Li", "2c", 0.25, 0.25, 0.3494], ["Be", "2a", 0.75, 0.25, 0], ["As", "2c", 0.25, 0.25, 0.7776]], "relaxed_in": "r²SCAN", "starting_structure": "a measured one from the Crystallography Open Database"}, "ground_state": {"method": "r²SCAN", "program": "dft", "energy_above_hull_meV_per_atom": 0, "magnetic_order": "none"}, "notes_on_the_results": {"notes": ["The conductivity isn't settled, since at 600 K the calculated widths of its phonons are on average 8.9% of their frequencies, and we trust this perturbation theory only up to 8%. Without four-phonon scattering, whose calculated rates are unsure once they are so high, the mean width would be 3.1%. The fitted force constants give no imaginary phonon.", "The solution itself came to 3.68 W/(m K), as a mean over directions. That and the figures below may be far off, and count as no values. In our tests, crystals that were too anharmonic mostly came out at 0.4 to 0.9 times their measured conductivities, but CuI at 4 times. The force constants were fitted to the forces in 108 randomly displaced supercells, with Born charges found by perturbation theory with r²SCAN.", "By direction, the solution came to 4.47 W/(m K) in the plane of a and b, and 2.10 along c.", "The heat capacity is 2.75 MJ/(m³ K). In displacements as large as classical thermal motion's, the cubic forces are 29% of the harmonic ones. The strongest bonds set that figure, which says little of a loosely held atom. Over all the modes, most of which carry little heat, the phonons' widths are on average 8.9% of their frequencies, and would be 3.1% without four-phonon scattering. Four-phonon collisions make 17% of the scattering of those that carry the heat.", "Half of the heat is carried by phonons below 88 cm⁻¹, and nine tenths below 165, in a spectrum that reaches 568. Half is carried by free paths of over 7.0 nm, in modes that hold 2.4% of the heat capacity. Half is carried by phonons that are faster than 3.2 km/s, and half by those that live longer than 2.4 ps. These medians follow whichever modes still carry the heat, so more scattering can raise them. Those figures are of the mean over directions. In the worst one, half of the heat is carried by modes that hold 0.15% of the heat capacity, and the carriers' velocities have a median component that way of 2.6 km/s, and their lifetimes a median of 8.5 ps. In the best, those are 1.8%, 2.6 km/s and 2.2 ps.", "By frequency, in steps of 50 cm⁻¹ from zero, the shares of the heat are 30, 26, 31, 7, 0, 0, 0 and 1%, with 5% above 400. By branch, counted from the lowest at each wavevector, the first 6 carry 18, 29, 28, 9, 7 and 1%, and the other 12 together 7%.", "These are the 8 modes with the largest shares of the heat on this mesh of 2,025 wavevectors, each with its number of equivalent wavevectors, its frequency, speed and lifetime, and their joint share: branch 3 at q = (1/15, 0, 0), ×4, 39 cm⁻¹, 6.4 km/s, 22 ps, 4.7%; branch 2 at q = (1/15, 0, 1/9), ×8, 32 cm⁻¹, 3.7 km/s, 29 ps, 3.4%; branch 3 at q = (0, 0, 1/9), ×2, 32 cm⁻¹, 5.2 km/s, 46 ps, 3.2%; branch 3 at q = (1/15, 0, 1/9), ×8, 47 cm⁻¹, 5.6 km/s, 10 ps, 2.8%; branch 2 at q = (1/15, 1/15, 1/9), ×8, 42 cm⁻¹, 4.0 km/s, 17 ps, 2.1%; branch 2 at q = (1/15, 0, 0), ×4, 19 cm⁻¹, 3.3 km/s, 32 ps, 1.8%; branch 2 at q = (1/15, 1/15, 0), ×4, 36 cm⁻¹, 4.2 km/s, 16 ps, 1.2%; branch 1 at q = (1/15, 1/15, 1/9), ×8, 35 cm⁻¹, 3.2 km/s, 15 ps, 1.2%. The modes nearest Γ also stand for the longer waves that the mesh misses, so their shares, and those of the lowest frequencies, depend on the mesh. The four-phonon rates are sampled at random, so the lifetime and share of a mode that is scattered mostly that way can be far off.", "It would be 22% higher without four-phonon scattering, the same with one isotope of each element, and the same by relaxation times. Tunnelling between modes gives 7% of it, or 0.25 W/(m K), which is left out of the shares of the heat above. Our own correction for the longest sound waves, which phono3py's mesh samples poorly, gives 9% of the conductivity. In grains of 100 nm, whose walls scatter every phonon, it is 3.03 W/(m K), or 82% as much. That includes 0.25 W/(m K) of tunnelling, which was calculated again with the walls' scattering added to the modes' widths. Of the heat in those grains, tunnelling aside, half is carried below 106 cm⁻¹ and nine tenths below 182, and the lowest three branches carry 71%. With tunnelling, the conductivity within such a grain is 3.83 W/(m K) along a, 3.83 along b and 1.42 along c. Tunnelling isn't calculated again for the mean values without four-phonon scattering and with one isotope of each element, but is held at 0.25 W/(m K).", "By the fitted force constants, the lowest optical mode at Γ is 123 cm⁻¹, moving the atoms mostly perpendicular to c, with 90% of its kinetic energy on As; and the lowest mode of the waves that double the cell, at Z, is 60 cm⁻¹, moving the atoms mostly perpendicular to c, with 86% of its kinetic energy on As and 11% on Be. A mode can be low because its atoms are heavy, so these shares needn't show which atom is held most loosely.", "At 600 K its phonons are strongly damped. Heat then also shifts their frequencies, which is left out, and can change the value by a third or more.", "A separate calculation of its harmonic spectrum, by frozen waves, found no imaginary mode at its own wavevectors.", "The remaining notes are on the crystal's structure and ground state.", "Learned potentials relaxed some other structures of this formula and put them higher, and DFT didn't calculate them, so one may still be lower."]}, "run_times": {"this_property": ["Drawing of randomly displaced supercells: 1 s on 4 vCPUs (AMD EPYC).", "r²SCAN single point, 108 runs: from 8 s (18 atoms, 18 k-points) to 26 s (30 atoms, 20 k-points) on 4 vCPUs (AMD EPYC), summing to 27 min.", "r²SCAN single point, 4 runs (30 atoms): from 8 s (25 k-points) to 13 s (48 k-points) on 16 vCPUs (AMD EPYC), summing to 44 s.", "r²SCAN DFPT permittivity and Born charges with their ground state (6 atoms, 150 k-points, 600-point k-mesh for the density and further k-points of its own for the field's response): 16 s on 4 vCPUs (AMD EPYC 9R45).", "phono3py and FourPhonon, phonon Boltzmann transport with three-phonon scattering and randomly sampled four-phonon processes, after a fit of force constants to given forces (6 atoms, 2,025 three-phonon q-points): 4.0 min on 16 vCPUs (Intel Xeon).", "Together these used 3.0 vCPU-hours."]}}